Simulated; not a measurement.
{"formula": "La2O3", "space_group": "Ia-3", "property": "a structure, formation energy and energy above competing phases from up to four learned potentials", "method": {"name": "a look by learned potentials, starting from the crystal as relaxed in r²SCAN", "program": "UPET 0.3.1; MACE 0.3.16; ASE 3.30", "run_in": "the learned potential PET-MAD", "as_run": ["Learned potentials relaxed the crystal again, with its symmetry kept, so the structure and all values here come from their relaxations and not from DFT's. They give no moments and no gap. This is PET-MAD's structure."], "in_general": "Up to four learned potentials, and not DFT, relax the crystal, its elements and its likeliest competing phases: PET-MAD 1.6 and PET-OMATPES, which learned r²SCAN, and PET-OMat and MACE-MPA-0, which learned PBE. The first that suits it gives the values. None has dispersion or tells magnetic orders apart. For nine in ten dense, nonmagnetic crystals, volume was within 1% of r²SCAN's, and energy above competing phases within 25 meV per atom. ASE relaxes each structure, and our own scripts compare their energies. A gas is taken as a solid, with a fixed correction to r²SCAN's gas in the potentials that learned that functional."}, "notes": ["potential | learned from | space group | volume (Å³ per atom) | formation energy (eV per atom) | height above the lowest mixture (meV per atom) | height above the formula's lowest other listed structure (meV per atom)", "Fixed settings of the potentials' relaxations of a crystal and its competing phases, unless a run says otherwise: BFGS moves the atoms and the cell together, in steps of up to 0.15 Å, until the forces are under 0.003 eV/Å or ten energies in a row lie within 0.04 meV per atom. It stops after 300 steps, or fewer in a cell of over 20 atoms, and has then settled only if its energy moved by under 2 meV per atom in the last fifth of those steps."], "values": {"volume_in_a_learned_potential_at_its_own_relaxed_structure_in_Å³_per_atom": 18.2, "formation_energy_in_a_learned_potential_at_its_own_relaxed_structures_in_eV_per_atom": -3.685, "energy_above_competing_phases_in_a_learned_potential_at_its_own_relaxed_structures_in_meV_per_atom": -396}, "structure": {"cell": {"a": 11.379}, "sites": [["La", "8a", 0, 0, 0], ["La", "24d", 0.2789, 0, 0.25], ["O", "48e", 0.102, 0.1393, 0.6285]], "relaxed_in": "r²SCAN", "starting_structure": "a calculated one from the Materials Project"}, "notes_on_the_results": {"notes": ["Learned potentials relaxed the crystal again, with its symmetry kept, so the structure and all values here come from their relaxations and not from DFT's. They give no moments and no gap. This is PET-MAD's structure.", "Relaxed La₂O₃: space group Ia-3, 40 atoms in the primitive cell, 18.20 Å³ per atom, 5.95 g/cm³", "{\"group\": \"Ia-3\", \"cell\": {\"a\": 11.334}, \"sites\": [[\"La\", \"8a\", 0, 0, 0], [\"La\", \"24d\", 0.2778, 0, 0.25], [\"O\", \"48e\", 0.1019, 0.1395, 0.6283]]}", "Neighbours: La1 has 6 O at 2.44 Å [LaO₆ octahedron, angles 78 to 102°]. La2 has 6 O (2 at 2.40, 2 at 2.41 and 2 at 2.50 Å). O has 4 La at 2.40 to 2.50 Å. The shortest La–La distance is 3.79 Å.", "PET-MAD | r²SCAN | Ia-3 | 18.20 | −3.685 | −396 | 4", "PET-OMATPES | r²SCAN | Ia-3 | 18.33 | −3.709 | −443 | 0", "PET-OMat | PBE | Ia-3 | 18.51 | −3.458 | −425 | −26", "MACE-MPA-0 | PBE | Ia-3 | 18.51 | −3.416 | −432 | −26", "Each potential's energies are on its own scale. It relaxed the elements too, and the listed phases that were likeliest to compete: 3 compounds of other formulas and 2 other structures of this formula. In PET-MAD the energy above these competing phases is −396 meV per atom, which is the height above the mixture. The crystal lies within 5 meV per atom of the lowest other listed structure in that potential, which counts as a tie.", "In each potential, the lowest mixture is 76% La₇O₁₂ (structure by analogy, space group R-3) and 24% LaO (from the Materials Project, space group Fm-3m), by atoms. In each potential, the formula's lowest other listed structure is La₂O₃ (from the Materials Project, space group P-3m1).", "The two that learned r²SCAN differ by over 40 meV per atom in a height, although their atoms are arranged alike, so at least one of them is far off here.", "Relaxing the crystal took 7 steps in PET-MAD, 6 steps in PET-OMATPES (from PET-MAD's result), 5 steps in PET-OMat and 5 steps in MACE-MPA-0."]}, "run_times": {"this_calculation": ["The learned potentials MACE-MPA-0, PET-MAD, PET-OMat and PET-OMATPES, relaxation in each, 10 runs: from 30 s (40 atoms) to 65 s (25 atoms) on 4 vCPUs (AMD EPYC), summing to 7.5 min."]}}